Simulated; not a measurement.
{"series": "Capture at the levels of C_N–Ti_Si in β-Si₃N₄", "what_changes": "the charge", "about": "These values are gathered from the members' own records, and the series may have further members that aren't given here. A pair of members is compared in the methods that have both. The methods disagree on it if two put it in opposite orders, each by more than any stated margin, and it's otherwise too close to tell if one is within that margin. Signs are counted likewise. A percentage is null where the mean size is within the margin. Agreement between methods doesn't show that they're right.", "quantities": [{"quantity": "the level above the valence band, in eV", "methods_and_checks": ["DFT, in supercells of 120 to 224 sites, with the screened hybrid HSE06, r²SCAN with 1/ε∞ of exact exchange (DD-r²SCAN), the middle-range hybrid HISS and plain r²SCAN. Each has its own band edges and its own curves, along the line between the two charges' minima. A small v is a vacancy. HSE06's levels passed their lab check, missing 55 measured ones, mostly in Si, Ge and GaN, by 0.13 eV on average (10% of the gap), while HISS's and r²SCAN's failed it. HSE06's differences within a host missed by 0.14 eV, nearly their own mean size, its only three in oxides were about 0.4 eV too shallow, and no gate oxide or silicon nitride was checked."], "members": [{"member": "(+1/0)", "note": "It lies on site 1 of N's 2 kinds (3 Si at a mean 1.73 Å in the crystal). Its own record has further notes.", "HSE06": 1.26, "DD-r²SCAN": 1.5, "HISS": 1.54, "r²SCAN": 0.45}, {"member": "(0/-1)", "note": "It lies on site 2 of N's 2 kinds (3 Si at a mean 1.74 Å in the crystal). Its own record has further notes.", "HSE06": 1.61, "DD-r²SCAN": 2.22, "HISS": 2.16, "r²SCAN": 1.05}, {"member": "(-1/-2)", "note": "It lies on site 2 of N's 2 kinds (3 Si at a mean 1.74 Å in the crystal). Its own record has further notes.", "HSE06": 4.8, "DD-r²SCAN": 5.3, "HISS": 5.14, "r²SCAN": 4.3}], "agreement": {"margin": 0.03, "all methods": {"on_each_member's_sign": {"agree": 3, "disagree": 0}, "on_each_pair's_order": {"agree": 3, "disagree": 0}}, "DD-r²SCAN against HSE06": {"on_each_member's_sign": {"agree": 3, "disagree": 0}, "on_each_pair's_order": {"agree": 3, "disagree": 0}, "mean_difference": 0.45, "mean_absolute_difference_as_percent_of_the_mean_size": 17.6, "mean_absolute_difference_in_changes_between_members_as_percent_of_their_mean_size": 10.5}, "HISS against HSE06": {"on_each_member's_sign": {"agree": 3, "disagree": 0}, "on_each_pair's_order": {"agree": 3, "disagree": 0}, "mean_difference": 0.39, "mean_absolute_difference_as_percent_of_the_mean_size": 15.3, "mean_absolute_difference_in_changes_between_members_as_percent_of_their_mean_size": 7.6}, "r²SCAN against HSE06": {"on_each_member's_sign": {"agree": 3, "disagree": 0}, "on_each_pair's_order": {"agree": 3, "disagree": 0}, "mean_difference": -0.623, "mean_absolute_difference_as_percent_of_the_mean_size": 24.4, "mean_absolute_difference_in_changes_between_members_as_percent_of_their_mean_size": 8.8}}}, {"quantity": "the mean of the two charges' relaxation energies, in eV", "methods_and_checks": ["DFT, in supercells of 120 to 224 sites, with the screened hybrid HSE06, r²SCAN with 1/ε∞ of exact exchange (DD-r²SCAN), the middle-range hybrid HISS and plain r²SCAN. Each has its own band edges and its own curves, along the line between the two charges' minima. A small v is a vacancy. These missed their lab check: 20 in HSE06, mostly in GaN, were too large by 0.17 eV on average (53% of their mean), as an offset and not a factor, though changes within a host were good to 28%."], "members": [{"member": "(+1/0)", "note": "It lies on site 1 of N's 2 kinds (3 Si at a mean 1.73 Å in the crystal). Its own record has further notes.", "HSE06": 1.84, "DD-r²SCAN": 1.92, "HISS": 1.92, "r²SCAN": 1.71}, {"member": "(0/-1)", "note": "It lies on site 2 of N's 2 kinds (3 Si at a mean 1.74 Å in the crystal). Its own record has further notes.", "HSE06": 0.8, "DD-r²SCAN": 0.84, "HISS": 0.87, "r²SCAN": 0.71}, {"member": "(-1/-2)", "note": "It lies on site 2 of N's 2 kinds (3 Si at a mean 1.74 Å in the crystal). Its own record has further notes.", "HSE06": 0.71, "DD-r²SCAN": 0.74, "HISS": 0.77, "r²SCAN": 0.7}], "agreement": {"margin": 0.03, "all methods": {"on_each_member's_sign": {"agree": 3, "disagree": 0}, "on_each_pair's_order": {"agree": 2, "disagree": 0}}, "DD-r²SCAN against HSE06": {"on_each_member's_sign": {"agree": 3, "disagree": 0}, "on_each_pair's_order": {"agree": 3, "disagree": 0}, "mean_difference": 0.05, "mean_absolute_difference_as_percent_of_the_mean_size": 4.5, "mean_absolute_difference_in_changes_between_members_as_percent_of_their_mean_size": 4.4}, "HISS against HSE06": {"on_each_member's_sign": {"agree": 3, "disagree": 0}, "on_each_pair's_order": {"agree": 3, "disagree": 0}, "mean_difference": 0.07, "mean_absolute_difference_as_percent_of_the_mean_size": 6.3, "mean_absolute_difference_in_changes_between_members_as_percent_of_their_mean_size": 1.8}, "r²SCAN against HSE06": {"on_each_member's_sign": {"agree": 3, "disagree": 0}, "on_each_pair's_order": {"agree": 2, "disagree": 0}, "mean_difference": -0.0767, "mean_absolute_difference_as_percent_of_the_mean_size": 6.9, "mean_absolute_difference_in_changes_between_members_as_percent_of_their_mean_size": 10.6}}}, {"quantity": "the classical barrier to capturing a hole, in eV, where the level is in the gap and the curves give one under 2.5", "methods_and_checks": ["DFT, in supercells of 120 to 224 sites, with the screened hybrid HSE06, r²SCAN with 1/ε∞ of exact exchange (DD-r²SCAN), the middle-range hybrid HISS and plain r²SCAN. Each has its own band edges and its own curves, along the line between the two charges' minima. A small v is a vacancy. These missed their lab check: half of 16 in HSE06 were 0.12 to 2.3 eV where the measured activation energy is under 0.09, so a high one doesn't show that the real capture is slow."], "members": [{"member": "(+1/0)", "note": "It lies on site 1 of N's 2 kinds (3 Si at a mean 1.73 Å in the crystal). Its own record has further notes.", "HSE06": 0.01, "DD-r²SCAN": 0.03, "HISS": 0.01}, {"member": "(0/-1)", "note": "It lies on site 2 of N's 2 kinds (3 Si at a mean 1.74 Å in the crystal). Its own record has further notes. HSE06's, DD-r²SCAN's and r²SCAN's rest on an extended curve.", "r²SCAN": 0.07}, {"member": "(-1/-2)", "note": "It lies on site 2 of N's 2 kinds (3 Si at a mean 1.74 Å in the crystal). Its own record has further notes. HSE06's is over 2.5."}]}]}